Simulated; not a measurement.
{"material": "amorphous Co₆₅Fe₂₅B₁₀", "nominal_atomic_percent": {"B": 10.0, "Co": 65.0, "Fe": 25.0}, "how_its_cells_were_made": "The learned potential PET-OMat-S 1.0 cooled 4 melts of about 100 atoms (starting temperature 2500 to 2800 K) at 70 to 680 K/ps, with its pressure corrected to DFT's, to 45% of their starting temperature, and then to 300 K in a few ps. VASP, in r²SCAN at one k-point, with collinear spin from a ferromagnetic start, then relaxed each glass's atoms and volume at 0 K. So fast a quench leaves more disorder than a real glass has, and the composition may really crystallise or unmix.", "cell": "Number 1 of 4. One cell's values scatter about the glass's.", "atoms_in_the_cell": {"B": 10, "Co": 64, "Fe": 25}, "structure": {"method": "A learned potential's quench, relaxed in r²SCAN by VASP.", "cubic_cell_side_angstrom": 10.188, "positions_angstrom": {"B": [[7.11, 0.17, 3.05], [5.54, 9.2, 9.63], [2.35, 1.2, 2.97], [8.49, 1.54, 6.52], [0.88, 6.98, 3.6], [9.5, 1.88, 1.57], [5.88, 0.14, 8.25], [7.24, 4.39, 0.54], [2.63, 7.85, 8.6], [3.38, 3.93, 4.34]], "Co": [[1.79, 2.57, 4.45], [7.93, 4.0, 4.64], [5.39, 3.66, 1.27], [4.36, 5.44, 5.38], [1.14, 0.82, 8.06], [3.79, 9.23, 5.53], [0.0, 4.39, 5.17], [8.15, 1.9, 2.98], [5.0, 7.56, 3.77], [5.37, 1.24, 10.06], [2.64, 1.14, 9.67], [5.48, 3.64, 3.96], [9.9, 8.02, 0.21], [2.96, 6.82, 6.98], [3.73, 9.4, 2.96], [3.62, 9.24, 0.33], [0.36, 6.14, 1.91], [7.57, 2.26, 0.44], [6.03, 3.63, 6.43], [7.46, 10.03, 6.67], [1.48, 9.21, 9.37], [7.21, 7.85, 5.36], [2.03, 7.09, 0.19], [10.19, 3.53, 2.98], [9.6, 8.28, 2.47], [8.25, 4.33, 8.93], [2.61, 7.32, 2.36], [8.39, 6.08, 0.99], [7.57, 4.04, 2.48], [0.67, 7.21, 8.15], [4.55, 7.31, 8.91], [4.05, 1.39, 4.2], [4.42, 2.02, 8.12], [5.12, 7.54, 6.32], [8.49, 6.77, 8.64], [1.95, 10.14, 4.49], [8.46, 3.51, 6.79], [8.59, 5.96, 6.35], [3.76, 1.13, 1.55], [2.44, 3.12, 7.92], [3.44, 3.24, 10.12], [5.86, 9.7, 4.41], [0.12, 5.65, 9.83], [0.32, 8.62, 4.54], [4.3, 4.78, 7.84], [6.91, 1.93, 7.9], [9.44, 2.14, 4.84], [3.32, 3.2, 2.53], [9.36, 9.29, 8.45], [9.16, 8.22, 6.45], [8.47, 9.87, 4.4], [6.29, 5.94, 9.75], [2.65, 1.09, 6.39], [3.91, 3.0, 5.99], [7.51, 0.08, 9.5], [10.04, 0.24, 6.19], [6.52, 5.8, 4.52], [2.3, 5.35, 8.86], [5.87, 9.68, 1.56], [0.24, 4.83, 7.63], [1.82, 5.13, 3.72], [9.17, 1.72, 8.45], [4.03, 5.49, 0.45], [1.38, 2.14, 1.4]], "Fe": [[1.62, 8.9, 6.75], [6.91, 1.75, 5.02], [0.73, 3.13, 9.39], [2.75, 7.3, 4.71], [1.62, 9.64, 1.65], [7.28, 8.05, 2.95], [0.66, 6.6, 5.74], [5.19, 0.74, 6.36], [10.18, 0.63, 0.08], [0.55, 2.61, 6.67], [8.93, 6.07, 3.7], [4.87, 7.56, 1.26], [8.46, 10.12, 1.56], [4.08, 5.46, 2.9], [6.72, 8.22, 8.01], [6.46, 5.75, 7.3], [5.83, 1.73, 2.54], [0.18, 0.76, 3.17], [7.31, 8.05, 0.34], [2.22, 4.68, 6.13], [3.89, 9.52, 8.03], [1.85, 4.6, 1.17], [6.31, 5.88, 2.07], [9.38, 3.84, 0.88], [5.9, 3.64, 9.14]]}}, "density": {"method": "The volume that VASP's r²SCAN gave after the learned potential's quench.", "known_error": "Against 31 measured amorphous metals it was 3% high on average, and its root-mean-square error in a change was 9%.", "g_per_cm3": 8.29}}